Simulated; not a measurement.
{"material": "amorphous Si₈₅Al₁₅ oxynitride with 50% N", "nominal_atomic_percent": {"Al": 5.91, "N": 30.31, "O": 30.31, "Si": 33.46}, "how_its_cells_were_made": "The learned potential PET-MAD-S 1.6 cooled 6 melts of about 100 atoms (starting temperature 3700 to 4300 K) at 81 to 95 K/ps, with its pressure corrected to DFT's, to 45% of their starting temperature, and then to 300 K in a few ps. VASP, in r²SCAN+rVV10 without spin, then relaxed each glass's atoms and volume at 0 K. Springs kept the hot anions from pairing. So fast a quench leaves more disorder than a real glass has, and the composition may really crystallise or unmix.", "cell": "Number 4 of 6. One cell's values scatter about the glass's.", "atoms_in_the_cell": {"Al": 6, "N": 30, "O": 30, "Si": 33}, "structure": {"method": "A learned potential's quench, last relaxed in r²SCAN+rVV10 by our DFT code.", "cubic_cell_side_angstrom": 10.623, "positions_angstrom": {"Al": [[10.0, 1.67, 0.41], [9.67, 5.33, 9.64], [4.64, 4.46, 6.9], [1.29, 8.77, 8.71], [7.07, 9.16, 3.62], [3.56, 9.28, 10.26]], "N": [[6.03, 9.66, 2.17], [2.88, 9.98, 8.49], [0.84, 2.91, 0.46], [9.47, 8.54, 5.69], [5.4, 8.78, 10.18], [4.28, 6.07, 0.15], [9.19, 2.65, 6.73], [5.72, 3.5, 10.54], [1.81, 6.14, 1.57], [7.2, 2.03, 5.44], [4.38, 1.55, 9.33], [8.1, 8.98, 10.6], [10.45, 9.65, 9.41], [6.77, 2.28, 8.26], [4.94, 7.64, 3.61], [4.2, 8.79, 6.17], [7.58, 7.33, 3.81], [8.31, 0.02, 7.44], [0.22, 4.21, 8.76], [0.68, 10.16, 4.23], [3.11, 4.88, 3.99], [4.89, 2.82, 3.79], [6.89, 9.44, 5.42], [1.42, 8.62, 6.83], [3.42, 3.75, 1.67], [9.62, 1.65, 9.2], [3.45, 8.44, 1.31], [10.2, 6.61, 3.42], [10.0, 0.13, 1.45], [0.67, 4.18, 2.9]], "O": [[6.63, 0.68, 0.05], [8.32, 4.17, 9.09], [9.43, 6.96, 9.26], [2.62, 0.25, 5.8], [2.67, 1.36, 3.23], [6.42, 7.04, 1.45], [5.82, 5.15, 2.95], [9.11, 4.1, 4.43], [2.26, 7.77, 9.85], [3.04, 5.1, 6.75], [2.68, 0.15, 0.17], [3.32, 9.43, 3.71], [2.48, 7.13, 4.96], [5.42, 4.9, 5.44], [7.66, 8.15, 7.78], [5.48, 0.13, 7.36], [0.1, 0.16, 6.94], [4.66, 1.44, 1.45], [4.73, 2.52, 6.58], [5.02, 0.48, 4.86], [6.9, 6.6, 9.68], [5.69, 4.74, 8.21], [10.01, 5.38, 0.85], [8.91, 9.37, 3.33], [2.94, 4.12, 9.69], [1.8, 1.96, 8.77], [9.13, 2.9, 1.42], [0.76, 5.17, 5.42], [9.42, 1.43, 3.99], [10.48, 8.06, 1.1]], "Si": [[1.49, 3.36, 9.59], [4.8, 4.51, 4.02], [2.28, 4.74, 2.51], [5.54, 1.99, 5.08], [3.76, 8.04, 4.73], [8.08, 9.16, 6.58], [4.15, 4.35, 0.16], [2.34, 5.55, 5.39], [9.81, 0.2, 8.32], [5.43, 9.95, 5.96], [5.25, 1.61, 7.92], [2.81, 0.84, 9.35], [2.3, 0.11, 4.2], [4.52, 8.89, 2.46], [2.81, 9.59, 6.85], [10.43, 5.01, 4.12], [3.85, 2.3, 2.54], [8.8, 2.59, 5.02], [2.89, 7.03, 0.6], [9.97, 0.07, 3.18], [5.67, 7.11, 0.01], [9.76, 9.38, 0.37], [9.14, 7.8, 4.13], [7.81, 1.61, 7.06], [10.45, 3.79, 1.46], [0.16, 6.64, 1.77], [6.66, 3.8, 9.07], [6.29, 6.68, 3.01], [6.56, 9.7, 0.45], [8.01, 7.75, 9.31], [9.65, 3.1, 8.31], [0.28, 9.5, 5.91], [5.43, 1.78, 0.08]]}}, "density": {"method": "The volume that VASP's r²SCAN+rVV10 gave after the learned potential's quench.", "known_error": "It was 4% from the measured density (root mean square) in 45 oxide glasses and dense films.", "g_per_cm3": 2.76}, "thermal_conductivity": {"method": "Calculated by the harmonic theory of Allen and Feldman, in r²SCAN+rVV10 without spin, by our plane-wave PAW DFT code. That relaxed the cell's atoms again at its volume, to 0.003 eV/Å, and found its force constants by perturbation theory, at 500 eV and Γ. They were interpolated to 4×4×4 wavevectors, with the long-ranged forces of the Born charges. A mode's diffusivity sums its couplings to the others by the heat flux, and we gave that sum's delta function a Gaussian's standard deviation of 1.8 meV, which is four spacings of the lower half of the modes. The modes have Bose–Einstein statistics, and the structure is frozen at every temperature. Anharmonicity, the long free paths of sound waves, any electrons' heat and a film's interfaces are left out.", "known_error": "It usually reads low, and it failed its check on films. For about 55 bulk oxide glasses at room temperature, it gave a median 0.8 of the measured value, and 0.65 to 1.1 for eight in ten. About a quarter of those were measured as diffusivities, which we multiplied by our own heat capacities. For 19 oxide and nitride films the median was 0.8 too, but that range was 0.5 to 1.6, and it predicted the changes between one laboratory's films no better than assuming none. In–Zn and In–Ga–Zn oxides read 0.45 to 0.75, and no oxide of Hf or Zr could be checked. Other temperatures are nearly unchecked, and the cold values can be much lower still, as Si₃N₄'s was at 100 K.", "cautions": ["Some of these results are doubtful; see the notes after them."], "at_300_k_w_per_m_k": 1.08, "along_x_y_and_z_at_300_k_w_per_m_k": [1.06, 1.07, 1.11], "by_temperature_w_per_m_k": {"100 K": 0.411, "150 K": 0.651, "200 K": 0.835, "250 K": 0.974, "300 K": 1.08, "400 K": 1.23, "500 K": 1.32, "600 K": 1.37}, "notes_on_the_results": {"cautions": ["In this cell, halving or doubling the Gaussian changes the value at 100 K by 11%."]}}, "dielectric_response": {"method": "Perturbation theory in r²SCAN+rVV10 by our DFT code, on a shifted 2×2×2 mesh, with the ions' part from the harmonic modes at Γ. One soft mode can dominate that part in a cell.", "known_error": "These weren't themselves checked against measurements. In 356 oxide cells both constants were a median 2% above those of a method in VASP, whose static constant erred by about 25% against measured oxides. That one was 1.6 to 1.8 times too high for five of nine films with much La or Zr, and only 0.4 to 0.6 of the four highest measured constants, those of Nb₂O₅, SrTa₂O₆, LaLuO₃ and a bismuth borate.", "electronic_dielectric_constant": 3.07, "static_dielectric_constant": 6.01, "mean_born_charges_e": {"Al": 2.67, "N": -2.2, "O": -1.84, "Si": 3.19}}, "run_times": ["r²SCAN+rVV10 relaxation, perturbation theory with a field and Allen–Feldman sums in our DFT code (99 atoms): 372 s on 16 vCPUs (AMD EPYC)."]}